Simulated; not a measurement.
{"material": "amorphous SiO₂/largely crystalline HfO₂ with an oxide layer of 50% Ca and 50% V", "family": "dipole layers between amorphous silica and largely crystalline hafnia", "design": {"dopant": "V", "codopant": "Ca", "share": 50}, "added_cations_1e14_per_cm2": {"Ca": 3.63, "V": 3.63}, "method": "Learned potentials made this structure. NEP89 quenched the two films, and PET-MAD relaxed them, and then, with every mass set to 25 u, melted the middle of the stack at 5000 K, held it at 3200 K for 4.5 ps, cooled it to 1400 K in 9 ps and then to 100 K, and relaxed it. r²SCAN at 500 eV (PAW, Γ point, dipole correction) then relaxed it for up to 12 steps, towards 0.12 eV/Å. Atoms tagged 0 stayed where the potentials put them, and those tagged 2 moved as one body. The undoped stacks' and crystalline oxides' values were calculated beforehand in the DFT code, with the same PAW files. A threshold shift is the vacuum step of a blank, which is the same stack with a layer of HfO₂, less this stack's.", "check_against_measurements": "This method missed its check: for six elements, differences between mean shifts were 0.32 V off, where 0.25 was allowed and predicting no change gives 0.44. That supports a large change's direction, and not its size. The other quantities are unchecked. No measured shift was compared for Ca. No measured shift was compared for V.", "limits": "There is no silicon channel, gate metal or fixed charge, and the layer was put at the interface by hand. The potentials have no explicit long-range electrostatics. PET-MAD's energies favour large dipoles more than r²SCAN's do, so it probably exaggerates differences between layers. The slab's free faces can set its gap. The melt's height is fixed by an assumed volume for each oxide, which the added thickness mostly repeats.", "note": "This is one small glass. Its step scatters from glass to glass by 0.6 to 1.2 V, depending on the layer, so only the mean of many is a prediction. A state's shares are as the DFT code divides it among the atoms, and another division would give other shares.", "zero_of_the_shifts": "The blank only adds HfO₂ to HfO₂, which should shift nothing, yet its vacuum step lies 0.26 ± 0.05 V from that of the stack with no layer, for an unknown cause. So the zero of these shifts is unsure by about that much, and those from the blank were mostly more negative than the measured ones.", "threshold_shift_of_all_cells_V": {"mean": -0.454, "standard_error": 0.074, "cells": 126, "mean_from_the_stack_with_no_layer": -0.197}, "r2SCAN": {"vacuum_step_hafnia_less_silica_eV": -1.203, "slab_gap_eV": 1.756, "highest_filled_state_shares": {"O": 0.94, "Si": 0.03, "Hf": 0.0, "Ca": 0.03, "V": 0.0}, "lowest_empty_state_shares": {"O": 0.27, "Si": 0.01, "Hf": 0.02, "Ca": 0.0, "V": 0.71}, "threshold_shift_V": -0.214, "largest_force_left_eV_per_angstrom": 0.114, "dopants": {"Ca": {"effective_coordination_number": 4.85, "oxygen_bond_angstrom": 2.31, "share_of_its_oxygens_on_Si": 0.47, "share_of_its_oxygens_on_Hf": 0.47}, "V": {"effective_coordination_number": 3.79, "oxygen_bond_angstrom": 1.703, "share_of_its_oxygens_on_Si": 0.33, "share_of_its_oxygens_on_Hf": 0.33}}, "Si_O_Si_bridges": 42, "oxygens_on_one_Si": 13, "O_O_bonds": 0}, "structure_from_the_learned_potentials": {"cell_angstrom": [10.5, 10.5, 29.0], "elements": "O O O O O O Si O O O O O Si Si O O Si O O Si O O Si Si O O O Si O Si Si O O O O O Si O O O Si O O Si Si Si O Si Si Si Si Si O O Si Si O O O O O Si O O Si O O O O O O O Hf O Hf Hf O Hf Hf Hf O Hf O O O O O O O Hf Hf O Hf Hf O O O O Hf O O O Hf O O O O Hf O O O O O Hf O O O Hf Hf Hf O Hf O O O Hf Hf O O O O O O O O O O Hf Hf O O O Hf O O O O Ca O O O V O V Ca O O O O Ca O O Ca V V O", "tags": "1101110100001111010000111111010101100110101000101111100111111001100000012111212122221221212121112122112121121112211121111222212211221222212111221111111111111111111111", "positions_angstrom": [[8.755, 3.574, 11.219], [4.227, 1.218, 12.482], [5.738, 10.232, 6.158], [7.986, 1.0, 11.35], [1.518, 2.854, 14.352], [3.621, 3.703, 12.112], [6.43, 6.566, 7.386], [1.828, 5.519, 11.295], [1.25, 0.537, 7.271], [0.655, 1.933, 5.151], [3.642, 8.702, 6.596], [6.142, 5.999, 8.908], [3.06, 7.947, 16.778], [5.114, 6.799, 9.892], [10.051, 1.371, 8.958], [4.478, 2.094, 10.034], [0.728, 7.141, 7.787], [2.105, 1.707, 9.457], [9.621, 7.134, 5.24], [8.644, 1.46, 8.125], [10.139, 5.967, 7.544], [3.02, 0.403, 5.478], [3.327, 7.818, 13.856], [0.695, 9.264, 13.068], [5.951, 7.022, 13.765], [8.069, 8.084, 12.628], [4.429, 5.684, 10.819], [2.294, 3.002, 15.727], [0.461, 9.756, 5.045], [8.868, 0.539, 12.654], [0.999, 1.764, 8.308], [3.979, 7.848, 15.423], [2.16, 6.698, 7.135], [0.868, 7.191, 9.412], [9.931, 9.95, 12.126], [4.944, 6.432, 6.672], [1.363, 0.512, 5.654], [7.685, 2.357, 9.141], [0.887, 8.003, 11.917], [7.773, 0.113, 7.899], [3.564, 0.901, 9.47], [8.379, 9.39, 5.729], [9.836, 5.939, 11.284], [7.14, 9.61, 6.786], [4.124, 10.233, 6.535], [3.674, 7.267, 7.307], [3.414, 6.305, 13.215], [10.28, 2.947, 6.135], [3.319, 5.335, 11.911], [0.718, 6.731, 10.978], [3.436, 10.301, 12.181], [7.635, 2.464, 10.782], [8.923, 4.822, 13.606], [0.056, 8.493, 7.192], [9.87, 8.713, 5.739], [4.684, 2.528, 11.592], [1.876, 10.496, 12.631], [9.69, 1.797, 13.226], [1.699, 7.116, 16.622], [1.822, 8.299, 14.094], [7.253, 5.641, 11.764], [9.252, 5.818, 6.188], [8.962, 2.128, 6.673], [5.832, 7.882, 10.836], [8.714, 5.016, 11.97], [9.746, 4.379, 5.544], [3.961, 7.389, 8.902], [6.796, 8.162, 7.449], [7.65, 5.815, 6.594], [4.055, 0.388, 8.029], [0.745, 3.134, 7.451], [3.481, 10.189, 10.538], [5.248, 6.674, 22.424], [8.768, 1.63, 20.315], [5.52, 0.521, 18.253], [8.674, 5.632, 18.654], [5.247, 2.79, 23.898], [6.952, 8.331, 19.786], [3.497, 4.086, 23.528], [1.681, 0.482, 18.281], [1.748, 2.791, 23.9], [6.999, 9.337, 23.525], [10.498, 0.307, 22.139], [6.997, 2.836, 21.943], [8.69, 4.178, 20.134], [5.25, 8.042, 23.896], [5.247, 10.482, 23.95], [3.555, 1.074, 18.702], [3.496, 2.835, 21.943], [1.649, 5.619, 18.054], [3.498, 9.336, 23.525], [7.104, 9.653, 18.264], [6.995, 4.086, 23.528], [10.349, 2.943, 19.86], [2.892, 9.382, 17.486], [3.187, 4.626, 19.0], [3.498, 0.308, 22.136], [6.784, 3.589, 15.4], [8.746, 6.672, 22.426], [0.001, 8.087, 21.939], [7.801, 8.671, 15.672], [7.193, 1.665, 18.373], [10.498, 9.334, 23.527], [1.739, 2.055, 20.175], [3.499, 5.559, 22.139], [1.97, 4.332, 16.584], [5.393, 1.622, 20.283], [1.747, 6.672, 22.423], [10.217, 6.967, 18.196], [0.093, 4.518, 18.633], [6.956, 4.476, 18.36], [8.748, 8.041, 23.897], [8.747, 10.483, 23.955], [7.002, 3.038, 19.847], [1.94, 1.637, 16.588], [6.858, 6.928, 18.341], [10.499, 2.834, 21.946], [8.788, 0.337, 18.581], [0.018, 8.285, 19.719], [3.698, 2.804, 19.812], [1.758, 9.555, 19.928], [5.249, 1.423, 22.425], [3.499, 8.086, 21.941], [1.747, 5.232, 23.951], [5.247, 5.232, 23.952], [5.201, 5.551, 18.814], [1.748, 1.422, 22.427], [8.749, 2.792, 23.9], [4.985, 5.243, 16.667], [5.299, 4.146, 20.246], [8.744, 5.232, 23.954], [6.996, 5.558, 22.138], [1.746, 6.929, 20.075], [7.001, 8.087, 21.94], [1.747, 8.041, 23.894], [7.0, 0.31, 22.138], [1.749, 10.482, 23.953], [3.395, 8.355, 19.822], [10.497, 4.086, 23.53], [5.084, 9.435, 19.622], [5.16, 6.954, 20.314], [8.812, 9.396, 20.046], [8.75, 1.424, 22.429], [10.495, 5.559, 22.14], [9.456, 3.375, 15.935], [10.498, 9.613, 18.027], [6.246, 2.933, 11.555], [1.114, 2.311, 12.315], [5.868, 0.219, 16.198], [3.772, 7.128, 18.072], [5.007, 2.785, 17.751], [7.424, 10.294, 15.499], [10.462, 9.7, 14.502], [6.748, 7.264, 12.31], [10.448, 1.337, 15.269], [8.681, 6.893, 20.268], [3.942, 3.075, 15.34], [8.422, 5.753, 16.301], [7.699, 0.216, 13.83], [10.161, 8.161, 16.052], [10.416, 1.632, 18.351], [8.626, 0.552, 16.439], [6.289, 7.086, 15.932], [8.42, 4.386, 15.257], [5.258, 3.617, 16.293], [4.035, 8.988, 12.924]]}, "structure_after_r2SCAN": {"cell_angstrom": [10.5, 10.5, 29.0], "elements": "O O O O O O Si O O O O O Si Si O O Si O O Si O O Si Si O O O Si O Si Si O O O O O Si O O O Si O O Si Si Si O Si Si Si Si Si O O Si Si O O O O O Si O O Si O O O O O O O Hf O Hf Hf O Hf Hf Hf O Hf O O O O O O O Hf Hf O Hf Hf O O O O Hf O O O Hf O O O O Hf O O O O O Hf O O O Hf Hf Hf O Hf O O O Hf Hf O O O O O O O O O O Hf Hf O O O Hf O O O O Ca O O O V O V Ca O O O O Ca O O Ca V V O", "tags": "1101110100001111010000111111010101100110101000101111100111111001100000012111212122221221212121112122112121121112211121111222212211221222212111221111111111111111111111", "positions_angstrom": [[8.902, 3.62, 11.091], [4.454, 1.256, 12.426], [5.738, 10.232, 6.158], [8.168, 1.057, 11.256], [1.814, 2.865, 14.161], [3.779, 3.753, 12.054], [6.43, 6.566, 7.386], [2.012, 5.573, 11.247], [1.25, 0.537, 7.271], [0.655, 1.933, 5.151], [3.642, 8.702, 6.596], [6.142, 5.999, 8.908], [3.441, 7.944, 16.628], [5.177, 6.888, 9.861], [10.055, 1.366, 8.954], [4.528, 2.176, 9.98], [0.728, 7.141, 7.787], [2.13, 1.728, 9.446], [9.621, 7.134, 5.24], [8.644, 1.46, 8.125], [10.139, 5.967, 7.544], [3.02, 0.403, 5.478], [3.549, 7.868, 13.772], [0.917, 9.342, 12.946], [6.219, 7.201, 13.567], [8.314, 8.216, 12.324], [4.614, 5.823, 10.905], [2.645, 2.985, 15.507], [0.461, 9.756, 5.045], [9.109, 0.584, 12.512], [0.999, 1.764, 8.308], [4.323, 7.905, 15.263], [2.16, 6.698, 7.135], [0.954, 7.249, 9.386], [10.215, 10.059, 11.936], [4.944, 6.432, 6.672], [1.363, 0.512, 5.654], [7.7, 2.406, 9.087], [1.103, 8.03, 11.886], [7.773, 0.113, 7.899], [3.615, 0.966, 9.448], [8.379, 9.39, 5.729], [10.029, 5.969, 11.201], [7.14, 9.61, 6.786], [4.124, 10.233, 6.535], [3.674, 7.267, 7.307], [3.57, 6.317, 13.239], [10.28, 2.947, 6.135], [3.477, 5.382, 11.914], [0.899, 6.772, 10.937], [3.639, 10.359, 12.134], [7.763, 2.512, 10.716], [9.175, 4.834, 13.457], [0.056, 8.493, 7.192], [9.87, 8.713, 5.739], [4.83, 2.583, 11.531], [2.097, 10.572, 12.61], [9.904, 1.85, 13.109], [2.1, 7.091, 16.461], [2.059, 8.388, 14.055], [7.456, 5.73, 11.645], [9.252, 5.818, 6.188], [8.962, 2.128, 6.673], [5.989, 8.016, 10.664], [8.892, 5.055, 11.848], [9.746, 4.379, 5.544], [3.961, 7.389, 8.902], [6.796, 8.162, 7.449], [7.65, 5.815, 6.594], [4.055, 0.388, 8.029], [0.745, 3.134, 7.451], [3.606, 10.251, 10.503], [5.635, 6.64, 22.193], [9.153, 1.599, 20.087], [5.888, 0.494, 18.057], [9.052, 5.602, 18.44], [5.634, 2.756, 23.666], [7.33, 8.296, 19.563], [3.884, 4.052, 23.296], [2.055, 0.481, 18.079], [2.135, 2.756, 23.668], [7.386, 9.303, 23.294], [10.885, 0.273, 21.908], [7.384, 2.802, 21.712], [9.074, 4.147, 19.91], [5.637, 8.008, 23.664], [5.634, 10.448, 23.718], [3.931, 1.049, 18.498], [3.883, 2.801, 21.711], [2.029, 5.585, 17.855], [3.885, 9.302, 23.294], [7.475, 9.632, 18.069], [7.382, 4.052, 23.296], [10.724, 2.911, 19.629], [3.249, 9.372, 17.326], [3.577, 4.607, 18.774], [3.885, 0.274, 21.904], [7.13, 3.521, 15.191], [9.133, 6.638, 22.194], [0.388, 8.053, 21.707], [8.177, 8.625, 15.509], [7.557, 1.645, 18.152], [10.885, 9.3, 23.295], [2.114, 2.035, 19.94], [3.886, 5.525, 21.907], [2.349, 4.31, 16.377], [5.775, 1.604, 20.054], [2.134, 6.638, 22.192], [10.579, 6.942, 17.968], [0.477, 4.496, 18.428], [7.331, 4.453, 18.146], [9.135, 8.007, 23.665], [9.134, 10.449, 23.723], [7.383, 3.018, 19.622], [2.322, 1.615, 16.365], [7.236, 6.91, 18.113], [10.886, 2.8, 21.714], [9.159, 0.313, 18.363], [0.399, 8.265, 19.487], [4.079, 2.788, 19.584], [2.126, 9.54, 19.734], [5.636, 1.389, 22.193], [3.886, 8.051, 21.709], [2.134, 5.198, 23.719], [5.634, 5.198, 23.72], [5.589, 5.524, 18.597], [2.134, 1.388, 22.196], [9.136, 2.758, 23.669], [5.35, 5.216, 16.447], [5.674, 4.121, 20.027], [9.131, 5.198, 23.722], [7.383, 5.524, 21.906], [2.138, 6.902, 19.834], [7.388, 8.053, 21.708], [2.134, 8.007, 23.663], [7.387, 0.276, 21.906], [2.136, 10.448, 23.721], [3.773, 8.356, 19.617], [10.884, 4.052, 23.298], [5.466, 9.415, 19.436], [5.559, 6.925, 20.095], [9.199, 9.364, 19.824], [9.137, 1.39, 22.197], [10.882, 5.524, 21.908], [9.822, 3.373, 15.785], [10.877, 9.595, 17.806], [6.387, 2.98, 11.491], [1.285, 2.378, 12.142], [6.2, 0.142, 16.017], [4.204, 7.14, 17.876], [5.352, 2.773, 17.527], [7.763, 10.24, 15.33], [10.628, 9.732, 14.334], [6.977, 7.393, 12.091], [10.777, 1.346, 15.118], [9.059, 6.861, 20.044], [4.284, 3.069, 15.094], [8.735, 5.726, 16.106], [7.954, 0.181, 13.663], [10.581, 8.128, 15.848], [10.781, 1.62, 18.107], [8.945, 0.56, 16.238], [6.637, 7.076, 15.718], [8.745, 4.342, 15.102], [5.599, 3.586, 16.064], [4.23, 9.008, 12.794]]}, "run_times": ["melt and quench of 2 cells with the learned potential PET-MAD, 64 runs (166 atoms): 2,355 to 5,177 s each on 4 vCPUs (AMD EPYC, Intel Xeon).", "r²SCAN relaxation, 128 runs (166 atoms): 123 to 894 s each on 16 vCPUs (AMD EPYC, Intel Xeon).", "HSE06 single point, 4 runs (166 atoms): 862 to 1,132 s each on 16 vCPUs (Intel Xeon)."]}